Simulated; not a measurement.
{"property": "adsorption energy", "adsorbate": "ZnCl2", "adsorbate_name": "zinc dichloride", "adsorbate_formula": "Cl2Zn", "surface": "α-cristobalite SiO₂(101) with 4.9 single silanols per nm²", "series": ["Adsorption of compounds of Zn on α-cristobalite SiO₂(101) with 4.9 single silanols per nm², changing the ligands", "Adsorption of ZnCl2 on hydroxylated crystalline oxides, changing the oxide", "Adsorption of ZnCl2 on the metals, nitrides and oxides that meet in selective deposition, changing the surface"], "definition": "The energy of the slab with one adsorbate, less those of the relaxed clean slab and the free adsorbate, so that a negative one means binding. It has no zero-point, thermal or spin–orbit term.", "method": "Plane-wave PAW DFT, with a dipole correction and Gaussian smearing of 0.01 eV, extrapolated to none. r²SCAN+rVV10 relaxed the slabs at a cutoff of 570 eV with the Γ point. rev-vdW-DF2, RPBE-D3, HSE06-D3 and ωB97M-V are self-consistent single points on those structures, at 510 eV (570 for ωB97M-V). D3 is the dftd3 library's, with zero damping for RPBE and Becke–Johnson damping for HSE06. The free adsorbate is in a box, at Γ. The DFT code's cutoffs are the middle of a smooth edge, and its single points have its search for lower electronic states. The slab's runs have no spin, and that with the adsorbate was tested for a magnetic state.", "slab": "The slab was cut from the bulk crystal, with two sheets of tetrahedra. Its lowest layers are held at the bulk's places, and their cut bonds are capped with H. Its top was annealed with the learned potential PET-MAD-S 1.6, and r²SCAN+rVV10 then chose among several forms. Its cell has 64 O, 32 Si and 16 H, and one adsorbate on one side, which is 0.61 per nm².", "search": "The learned potential PET-MAD with D3 proposed poses from 80 starts and 24 further moves. DFT took a few steps in 10 trials, and went on to relax 4. The search was for the whole molecule, and didn't look for its reactions, whose products may lie much lower. Starts were put in contact, so a barrier may lie between the gas and a structure here.", "known_errors": "Against 14 measured energies of small molecules on hydroxylated silica, r²SCAN+rVV10 failed our check. It missed them by 0.51 eV on average (95% of their mean), mostly binding too strongly, and changes between like cases by 0.30 eV (326%). The other methods' errors in the energies were 83% in rev-vdW-DF2, 78% in RPBE-D3, 101% in HSE06-D3 and 93% in ωB97M-V. All but one of those cases set a powder against the best site of a small patch of glass, which has deep hollows and strained Si. They leave out additions across a Si–O bond, by a rule made after the first results. On quartz, the one crystal, r²SCAN+rVV10's error was 5%. None of those adsorbates had Cl or Zn. In 76 adsorptions of molecules on silicon and, less often, its oxide and nitride, mostly weak ones, the mean differences from our values corrected to CCSD(T) were 8% (0.05 eV) for r²SCAN+rVV10, 10% for rev-vdW-DF2, 12% for ωB97M-V, 15% for RPBE-D3 and 17% for HSE06-D3. In 70 random cases, two searches that were at least as thorough as this one differed by over 0.05 eV in five (by up to 1.2 eV, or about 50%), and in a sixth only one of them found a minimum with the molecule whole. So a lower structure is missed in a few per cent or more. In 25 cases, 1.3 to 2 times the area moved the energy by 0.02 eV on average (1%), and 0.19 at most. In 27 cases on nine crystalline faces, a slab half as thick again moved it by 0.01 eV on average (1%) and 0.08 at most, but on rutile TiO₂(110) the thickness moved it by up to 0.3 eV (12%).", "adsorption_energy_eV": {"r²SCAN+rVV10": -1.39, "rev-vdW-DF2": -1.07, "RPBE-D3": -1.0, "HSE06-D3": -1.36, "ωB97M-V": -1.3}, "agreement": "The 5 functionals agree on the sign. They span 0.39 eV, or 28% of r²SCAN+rVV10's value.", "log10_of_the_desorption_rate_per_s": {"about": "Only an estimate, which takes the binding energy for the barrier. Its prefactor of 1e16 per second is assumed, and could be off by two or three powers of ten. Each 0.1 eV of error in the energy is about another, and r²SCAN+rVV10 mostly binds too strongly, so the true rate is probably higher, and may lie outside the range. A reaction may come first.", "150 °C": {"r²SCAN+rVV10": -1, "range_over_the_functionals": [-1, 4]}, "300 °C": {"r²SCAN+rVV10": 4, "range_over_the_functionals": [4, 7]}}, "in_r²SCAN+rVV10": {"geometry": {"about": "A bond here is a distance within 0.4 Å of the sum of two covalent radii, or 0.3 Å with H.", "binding": "Its Zn is bonded to 2 O of the surface. It accepts 2 hydrogen bonds.", "bonds_to_the_surface": {"adsorbate Zn (which had bonds to 2 Cl) to surface O (which had bonds to 1 H and 1 Si)": {"ang": [2.12, 2.15], "bond_index_ICOBI": [0.13, 0.11]}}, "hydrogen_bonds_ang": [{"surface O–H···Cl": 2.12}, {"surface O–H···Cl": 2.14}], "height_of_its_lowest_Zn_over_the_outermost_O_ang": 1.06, "its_most_changed_bonds_free_and_adsorbed_ang": {"Zn–Cl": [[2.054, 2.163], [2.054, 2.159]]}, "angles_free_and_adsorbed_deg": {"at its bonded Zn": [[180.0], [139.9]]}, "largest_move_in_the_slab_but_for_H_ang": {"O": 0.36}, "shortest_distance_to_its_periodic_images_ang": 8.83}, "parts_of_the_energy_eV": {"straining_the_slab": 0.51, "straining_the_adsorbate": 0.51, "joining_the_two_in_those_shapes": -2.41}, "rVV10's_term_within_the_whole_eV": -0.23, "bader_charges_e": {"net_on_the_adsorbate's_atoms": -0.02, "at_its_closest_bonds_before_and_after": {"adsorbate Zn (which had bonds to 2 Cl)": [1.09, 1.25], "surface O (which had bonds to 1 H and 1 Si)": [-1.45, -1.44]}}, "dipole_of_the_free_adsorbate_debye": 0.0, "shift_of_the_vacuum_level_on_adsorption_eV": 0.61, "vibrations": {"about": "Harmonic and unscaled. The slab is fixed but for atoms bonded to the adsorbate (unless 6.5 or more times as heavy as their partner), so some modes are partly the slab's. The zero-point change is with all of it fixed. The adsorbed list has only modes with over 12% of their kinetic energy on the adsorbate, so it may lack the Zn–O stretching against the surface, in which mostly the slab's lighter atom moves. Modes against the surface are rough, and those under 100 cm⁻¹ aren't listed.", "free_per_cm": [524, 368, 111, 110], "adsorbed_per_cm": [400, 315, 151, 144, 118, 107], "change_of_zero_point_energy_on_adsorption_eV": 0.02}, "other_relaxed_structures": [{"binding": "Its Zn is bonded to 2 O of the surface. It accepts 2 hydrogen bonds.", "closest_bonds": ["adsorbate Zn (which had bonds to 2 Cl) to surface O (which had bonds to 1 H and 1 Si), 2.12 Å", "adsorbate Zn (which had bonds to 2 Cl) to surface O (which had bonds to 1 H and 1 Si), 2.27 Å"], "energy_from_the_same_zero_eV": -1.21}, {"binding": "Its Zn is bonded to 1 O of the surface. It accepts 2 hydrogen bonds.", "closest_bonds": ["adsorbate Zn (which had bonds to 2 Cl) to surface O (which had bonds to 1 H and 1 Si), 2.08 Å"], "energy_from_the_same_zero_eV": -1.19}], "structure": {"about": "In Å, from the slab's nearest atom, with z along the outward normal.", "cell_ang": [[12.857, 0.0, 0.0], [-2.052, 12.692, 0.0], [0.0, 0.0, 29.0]], "adsorbate": ["Zn -1.78 -0.18 1.13", "Cl -2.06 1.78 1.99", "Cl -1.72 -2.26 1.74"], "nearest_atoms_of_the_slab": ["O 0.00 0.00 0.00", "H -3.20 2.99 0.68", "H -0.35 -3.08 0.32", "O -3.39 -0.11 -0.29", "H 0.43 -0.87 0.03", "H -3.84 0.73 -0.11", "O 0.33 -3.07 -0.38", "O -3.88 3.35 0.07", "Si 0.26 0.83 -1.41", "O -1.09 1.66 -1.70", "Si -3.61 -0.77 -1.80", "O -2.75 -2.12 -1.82"]}}, "orbital_levels_from_the_vacuum_eV": {"about": "A thin slab's edges differ from a thick crystal's, and may be those of either face. An empty level within 1.2 eV of the vacuum is left out.", "r²SCAN+rVV10": {"clean_slab_over_the_whole_zone": {"highest_filled": -8.31, "lowest_empty": -1.59}, "free_adsorbate": {"highest_filled": -8.07, "lowest_empty": -2.16}, "with_the_adsorbate_on_the_mesh": {"highest_filled": -8.03, "lowest_empty": -2.25, "shares_of_those_on_the_adsorbate": [0.94, 0.13]}}, "HSE06": {"clean_slab_over_the_whole_zone": {"highest_filled": -9.17, "lowest_empty": -1.4}, "free_adsorbate": {"highest_filled": -8.76, "lowest_empty": -1.97}, "with_the_adsorbate_on_the_mesh": {"highest_filled": -8.7, "lowest_empty": -2.02, "shares_of_those_on_the_adsorbate": [0.95, 0.14]}}}, "runs_below": "They are those on the slab with its adsorbate, and any that ran out of memory. The references' had like inputs, and are left out with their warnings. The first steps were stopped after six on purpose, which the DFT code can call a failure.", "run_times": ["search for poses with the learned potential PET-MAD-S 1.6.0 and D3 (115 atoms): 805 s on 16 vCPUs (Intel Xeon).", "r²SCAN+rVV10 first steps from several poses in the DFT code, 3 runs (115 atoms): 175 to 402 s each on 8 vCPUs (AMD EPYC).", "r²SCAN+rVV10 relaxation, 4 runs (115 atoms): 105 to 182 s each on 8 vCPUs (AMD EPYC).", "r²SCAN+rVV10 forces at displaced structures, for vibrations, in the DFT code (115 atoms): 1,222 s on 8 vCPUs (AMD EPYC).", "r²SCAN+rVV10 single point, 3 runs (115 atoms): 143 to 314 s each on 8 vCPUs (AMD EPYC).", "rev-vdW-DF2 and RPBE single points (115 atoms): 31 s on 8 vCPUs (AMD EPYC).", "HSE06 single point (115 atoms): 14 s on one H200.", "ωB97M-V single point (115 atoms): 27 s on one H200."]}